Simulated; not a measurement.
{"material": "anatase TiO₂ with 1 Mg for Ti and 1 O vacancy in 16 formula units, in the lowest arrangement found, stress-free", "wanted": "its permittivity, soft modes and gap, as a capacitor's dielectric", "series": ["anatase TiO₂ with n times 1 Mg for Ti and 1 O vacancy, in the lowest arrangement found, stress-free: the share changes", "anatase TiO₂ with 1 M for Ti and 1 O vacancy in 16 formula units, in the lowest arrangement found, stress-free: M changes", "anatase TiO₂ with 1 Mg for Ti in 16 formula units, made neutral, in the lowest arrangement found, stress-free: what makes it neutral changes"], "method": "Plane-wave PAW DFT in VASP 6.6.1 (a patched build, r10), at 0 K and without spin, in a neutral periodic cell, Ti₁₅MgO₃₁. It has a cutoff of 600 eV, mostly the GW potentials, a correction for Pulay stress, and 4 k-points, moved a quarter of a step off Γ. The learned potential PET-MAD relaxed all 9 distinct arrangements of the added and missing atoms. It then searched for distortions from 196 shaken starts, and PBEsol relaxed its lowest 2 minima and went on from the lowest. The arrangements had two searches, of which the second and longer favoured symmetric ones, and replaced the first only if PBEsol put it 3 meV per formula unit lower. Each functional relaxed the atoms and the lattice itself, and went on downhill wherever a vibration at Γ was unstable, alone or with a strain, whose stiffness was taken from the learned potential. So only distortions with this cell's period were tried. Force constants are by central differences: along all 138 directions in PBEsol, and along the soft and polar ones (26 in r²SCAN+rVV10 and 28 in the LDA) in the others, with PBEsol's between the rest. Optical permittivities and Born charges are by perturbation theory, which VASP doesn't have for meta-GGAs. So each permittivity that is labelled r²SCAN+rVV10 has that functional's structure and forces, but PBEsol's optical part and Born charges on that structure. For fields of 1 MV/cm, the atoms are relaxed at fixed strain under the field's forces on their zero-field Born charges, with the symmetry that the field leaves. Gaps are on a finer mesh through Γ. A hybrid's is for the r²SCAN+rVV10 structure, as PBEsol's gap there plus the hybrid's change from it on a coarse mesh. The dielectric-dependent hybrid is PBE0 with its share of exact exchange set to 1 over PBEsol's mean optical permittivity there.", "definitions": "Permittivities are relative and at fixed strain, for one domain with classical ions at 0 K, and have no part from moving walls, hopping defects or carriers. a, b and c are the conventional axes of the ideal anatase structure, as this cell deforms them. Where it shears them, values along a, b and c are along the three perpendicular directions that lie nearest to them. A mean is a third of the trace. A numerical range is for every force constant being 0.1 eV/Å² stiffer or softer, and a permittivity is given as over a value where a direction that carries a dipole is too flat to resolve. The permittivity between two fields is the change in electric displacement over the change in field, each applied to the relaxed cell. An axis's soft mode is the lowest transverse vibration that gives at least a tenth of the ions' permittivity along it, or else the one that gives most. Where several give about a tenth, a slight change in the forces can change which that is. A negative frequency is an imaginary one. A polar distortion is one that allows a polarisation which the ions on their ideal sites wouldn't, and may be only a dopant's off-centring. Shifts are from the nearest ideal sites, less the anions' mean shift. Their polarisation has no part from the electrons, and includes that of the atoms that move around a dopant or vacancy, which isn't ferroelectricity. Space groups hold within 0.012 Å, and coordinations are Hoppe's effective ones. A cell's framework is the bonds of the cations on Ti's sites, up to 1.3 times each one's mean length. The cell counts as its phase while it keeps most of the ideal framework's bonds, gains few others, and keeps roughly its shape, so it may be tilted, distorted, or rebuilt around a dopant.", "known_errors": ["Against measurements, where the first method is judged by marks that were set beforehand. In these checks alone, a cell with any polar distortion counts as having a 1/ε of 0, since none of the measured crystals is ferroelectric.", "1/ε of rutile, anatase, SnO₂ and GeO₂ at room temperature, in r²SCAN+rVV10, PBEsol and the LDA: 7 values are off by a mean 27%, 31% and 21%, or with signs −23%, −31% and −19% (mark 20%). That misses.", "1/ε of rutile, titanates and BaZrO₃ under 50 K, in r²SCAN+rVV10, PBEsol and the LDA: 6 values are off by a mean 32%, 49% and 31%, or with signs −27%, −49% and −2.7% (mark 20%). That misses.", "1/ε between undoped oxides or their axes, in r²SCAN+rVV10, PBEsol and the LDA: 20 changes are off by 23%, 24% and 26% of their mean size (mark 50%); the sign is right in 20, 20 and 20 of 20 (mark 80%). That passes. Scored again afterwards, with each polar cell's own permittivity: 20 changes are off by 24%, 26% and 26% of their mean size; the sign is right in 20, 19 and 20 of 20.", "1/ε with doping or alloying, in rutile, perovskites and MgO, where Al in rutile has only a sign, in r²SCAN+rVV10, PBEsol and the LDA: 7 changes are off by 132%, 122% and 136% of their mean size (mark 50%); the sign is right in 8, 5 and 7 of 10 (mark 80%). That misses. Scored again afterwards, with each polar cell's own permittivity: 7 changes are off by 62%, 72% and 63% of their mean size; the sign is right in 8, 6 and 7 of 10.", "SrTiO₃'s permittivity between ±1 MV/cm at room temperature, from a fit that is probably extrapolated, and which of two directions in rutile a field lowers more, in r²SCAN+rVV10, PBEsol and the LDA: 1 value is off by 39%, 54% and 17%, or with signs 39%, 54% and 17% (mark 30%); the sign is right in 1, 1 and 1 of 1 (mark 100%). That misses.", "Undoped oxides' soft modes at room temperature, in r²SCAN+rVV10, PBEsol and the LDA: 11 values are off by a mean 17%, 27% and 15%, or with signs −14%, −27% and −9% (mark 15%). That misses.", "Undoped oxides' lattice constants at room temperature, in r²SCAN+rVV10, PBEsol and the LDA: 12 values are off by a mean 0.2%, 0.3% and 1.2%, or with signs −0.2%, −0.3% and −1.2% (mark 0.5%). That passes.", "Undoped oxides' optical permittivity, which for the first method is PBEsol's on its structure, in r²SCAN+rVV10, PBEsol and the LDA: 7 values are off by a mean 15%, 16% and 15%, or with signs 15%, 16% and 15% (mark 10%). That misses.", "Undoped oxides' gaps, mostly optical ones, in HSE06, the dielectric-dependent hybrid, r²SCAN+rVV10, PBEsol and the LDA: 18 values are off by a mean 8%, 6%, 29%, 42% and 40%, or with signs −2.6%, 3.0%, −29%, −42% and −40% (mark 10%); 11 changes are off by 38%, 20%, 38%, 48% and 43% of their mean size (mark 50%); the sign is right in 10, 11, 10, 9 and 10 of 11 (mark 80%). That passes.", "A ferroelectric cell's permittivity is that of one frozen domain. So a dopant or strain that makes it more polar can lower it here, and yet raise it at room temperature, by bringing the Curie point nearer. No such permittivity has a check against measurements.", "A finer k-mesh moved a soft mode's force constant by up to 0.1 eV/Å² in rutile, anatase and SrTiO₃, which is about 3% of a permittivity of 100, and 30% of one of 1,000. Equivalent axes can differ by as much. Four cases were repeated whole on finer meshes, which moved their gaps by under 1%.", "In the first 63 repeats in Quantum ESPRESSO, with other potentials, PBEsol's 1/ε differed by a median 3%. Soft crystals differed more: KTaO₃'s permittivity was about 330 here and 2,500 there, and BaO's 109 and 75.", "A doped cell is one arrangement, and not an average over them. So the arrangement, and the cell's shape, can decide the sign of a change, and of a trend with the share.", "The learned potential slightly favours polar forms. Of the first 135 cells that were searched again from another seed, two ended lower, by 1 and 4 meV per formula unit. "], "doubts": ["Some of these results are doubtful; see the notes after them."], "static_permittivity_along_a_b_c": {"r²SCAN+rVV10": [51.8, 54.5, 23.5], "PBEsol": [58.8, 63.8, 24.9], "LDA": [46.7, 47.8, 23.2]}, "mean_static_permittivity": {"r²SCAN+rVV10": 43.3, "PBEsol": 49.2, "LDA": 39.2}, "optical_permittivity_along_a_b_c": {"PBEsol on the r²SCAN+rVV10 structure": [6.41, 6.12, 5.87], "PBEsol": [6.4, 6.09, 5.87], "LDA": [6.44, 6.16, 5.89]}, "along b (the most polarisable axis in PBEsol)": {"static_permittivity's_numerical_range": {"r²SCAN+rVV10": [53.3, 56.0], "PBEsol": [62.0, 66.0], "LDA": [46.9, 49.0]}, "permittivity_between_fields_of_±1_MV_per_cm": {"r²SCAN+rVV10": 53.3, "PBEsol": 61.2, "LDA": 47.5}, "polarisation_gained_in_each_field_uC_per_cm2": {"r²SCAN+rVV10": [4.66, 4.6], "PBEsol": [5.4, 5.26], "LDA": [4.13, 4.1]}, "energy_stored_in_each_field_J_per_cm3": {"r²SCAN+rVV10": [2.31, 2.26], "PBEsol": [2.65, 2.55], "LDA": [2.06, 2.04]}}, "soft_mode_along_a_b_c_per_cm": {"r²SCAN+rVV10": [204, 252, 322], "PBEsol": [194, 121, 310], "LDA": [200, 253, 327]}, "its_share_of_the_ions'_permittivity": {"r²SCAN+rVV10": [0.16, 0.44, 0.25], "PBEsol": [0.13, 0.22, 0.32], "LDA": [0.18, 0.34, 0.19]}, "the_cell's_lowest_and_highest_optical_vibration_per_cm": {"PBEsol": [56, 921]}, "gap_eV": {"r²SCAN+rVV10": 2.7, "PBEsol": 2.3, "LDA": 2.28, "HSE06": 3.84, "dielectric-dependent hybrid": 3.78}, "dielectric-dependent_hybrid's_share_of_exact_exchange": 0.163, "space_group": {"r²SCAN+rVV10": "Pm, with a polar distortion", "PBEsol": "Pm, with a polar distortion", "LDA": "Pm, with a polar distortion"}, "a_b_c_A": {"r²SCAN+rVV10": [3.765, 3.794, 9.66], "PBEsol": [3.759, 3.796, 9.683], "LDA": [3.732, 3.762, 9.589]}, "angles_deg": {"r²SCAN+rVV10": [89.7, 90.0, 90.0], "PBEsol": [89.7, 90.0, 90.0], "LDA": [89.7, 90.0, 90.0]}, "volume_per_formula_unit_A3": {"r²SCAN+rVV10": 34.5, "PBEsol": 34.54, "LDA": 33.66}, "mean_polar_shift_of_Ti_along_a_b_c_A": {"r²SCAN+rVV10": [0.0, -0.001, -0.002], "PBEsol": [0.0, -0.002, -0.002], "LDA": [0.0, -0.001, -0.003]}, "polarisation_of_the_ions'_shifts_by_formal_charges_uC_per_cm2": {"r²SCAN+rVV10": 1.4, "PBEsol": 1.6, "LDA": 1.4}, "what_explains_them_in_r²SCAN+rVV10": {"by_element": {"Ti": {"mean_bond_A": 1.931, "shortest_bond_A": 1.794, "coordination": 5.7, "largest_shift_A": 0.22, "mean_PBEsol_born_charge_along_a_b_c_e": [6.4, 6.01, 5.57]}, "Mg": {"mean_bond_A": 2.028, "shortest_bond_A": 1.963, "coordination": 4.9, "largest_shift_A": 0.19, "mean_PBEsol_born_charge_along_a_b_c_e": [2.43, 2.0, 2.48]}, "O": {"largest_shift_A": 0.64, "mean_PBEsol_born_charge_along_a_b_c_e": [-3.17, -2.97, -2.78]}}, "framework's_bonds": {"ideal": 93, "lost": 1, "new": 0}, "cations_on_the_sites_beside_each_anion_vacancy": ["Ti Ti Ti"], "valence_edge": {"over_the_mean_potential_at_the_oxygen_cores_eV": 122.25, "elements'_shares": {"O": 0.96}}, "conduction_edge": {"over_the_mean_potential_at_the_oxygen_cores_eV": 124.96, "elements'_shares": {"Ti": 0.97}}}, "changes": {"from": "anatase TiO₂, stress-free", "1000 over the mean static permittivity": {"r²SCAN+rVV10": 2.1, "PBEsol": 1.0, "LDA": 3.1, "methods_agree_on_the_sign": "yes"}, "the permittivity between fields of ±1 MV/cm along the most polarisable axis": {"r²SCAN+rVV10": -4.0, "PBEsol": -1.4, "LDA": -5.6, "methods_agree_on_the_sign": "too close to tell"}, "the gap, in eV": {"r²SCAN+rVV10": 0.15, "PBEsol": 0.16, "LDA": 0.17, "HSE06": 0.15, "dielectric-dependent hybrid": 0.28, "methods_agree_on_the_sign": "yes"}}, "r²SCAN+rVV10_structure": {"cell_A": [[7.53, 0.0, 0.0], [0.0, 7.589, 0.019], [0.0, 0.023, 9.66]], "fractional_positions": {"Ti": "0.9965 0.9977 0.0034; 0.2500 0.2579 0.4785; 0.9943 0.2492 0.2423; 0.2500 0.9780 0.7620; 0.9958 0.5035 0.0037; 0.0037 0.7499 0.2553; 0.2500 0.5230 0.7620; 0.5035 0.9977 0.0034; 0.7500 0.2500 0.4984; 0.5057 0.2492 0.2423; 0.7500 0.9983 0.7475; 0.5042 0.5035 0.0037; 0.7500 0.7509 0.4955; 0.4963 0.7499 0.2553; 0.7500 0.4973 0.7462", "Mg": "0.2500 0.7261 0.4966", "O": "0.0017 0.9986 0.2053; 0.2500 0.0632 0.5857; 0.9970 0.2545 0.4481; 0.2500 0.0074 0.9613; 0.9930 0.2504 0.0411; 0.2500 0.2522 0.2819; 0.0012 0.0092 0.7947; 0.9923 0.4995 0.2042; 0.2500 0.7505 0.7108; 0.9966 0.7524 0.4533; 0.2500 0.4996 0.9615; 0.2500 0.4642 0.5731; 0.0020 0.7504 0.0378; 0.2500 0.7380 0.2824; 0.0033 0.4837 0.7928; 0.4983 0.9986 0.2053; 0.7500 0.2490 0.7037; 0.5030 0.2545 0.4481; 0.7500 0.9962 0.9559; 0.7500 0.0014 0.5436; 0.5070 0.2504 0.0411; 0.7500 0.2425 0.2876; 0.4988 0.0092 0.7947; 0.5077 0.4995 0.2042; 0.7500 0.7489 0.7082; 0.5034 0.7524 0.4533; 0.7500 0.5072 0.9529; 0.7500 0.4995 0.5430; 0.4980 0.7504 0.0378; 0.7500 0.7506 0.2897; 0.4967 0.4837 0.7928"}}, "notes_on_the_results": {"doubts": ["In r²SCAN+rVV10, PBEsol and the LDA the cell is polar, so its permittivity may be a frozen ferroelectric's, and far from that at room temperature."]}, "run_times": ["a search with the learned potential PET-MAD (47 atoms): 275 s on 16 vCPUs (Intel Xeon).", "a search with the learned potential PET-MAD (47 atoms): 325 s on 32 vCPUs (AMD EPYC).", "PBEsol relaxation in VASP, 3 runs (47 atoms): 286 to 479 s each on 32 vCPUs (AMD EPYC).", "PBEsol forces on displaced atoms in VASP, 7 runs (47 atoms): 1,078 to 2,630 s each on 32 vCPUs (AMD EPYC, Intel Xeon).", "r²SCAN+rVV10 relaxation in VASP (47 atoms): 1,300 s on 32 vCPUs (AMD EPYC).", "PBEsol permittivity and Born charges by perturbation theory in VASP, 2 runs (47 atoms): 1,469 to 1,924 s each on 32 vCPUs (AMD EPYC, Intel Xeon).", "r²SCAN+rVV10 forces on displaced atoms in VASP, 5 runs (47 atoms): 852 to 1,986 s each on 32 vCPUs (AMD EPYC).", "r²SCAN+rVV10 relaxation under constant forces in VASP, 2 runs (47 atoms): 1,124 to 1,142 s each on 32 vCPUs (AMD EPYC).", "r²SCAN+rVV10 levels on a fine mesh in VASP (47 atoms): 1,395 s on 32 vCPUs (AMD EPYC).", "PBEsol relaxation under constant forces in VASP, 2 runs (47 atoms): 340 to 348 s each on 32 vCPUs (AMD EPYC).", "PBEsol levels on a fine mesh in VASP, 2 runs (47 atoms): 1,151 to 1,266 s each on 32 vCPUs (AMD EPYC).", "LDA relaxation in VASP (47 atoms): 350 s on 32 vCPUs (AMD EPYC).", "LDA forces on displaced atoms in VASP, 3 runs (47 atoms): 771 to 953 s each on 32 vCPUs (AMD EPYC).", "LDA permittivity and Born charges by perturbation theory in VASP (47 atoms): 1,855 s on 32 vCPUs (AMD EPYC).", "LDA relaxation under constant forces in VASP, 2 runs (47 atoms): 260 to 417 s each on 32 vCPUs (AMD EPYC).", "LDA levels on a fine mesh in VASP (47 atoms): 780 s on 32 vCPUs (AMD EPYC).", "HSE06 single point in VASP (47 atoms): 1,307 s on 32 vCPUs (AMD EPYC).", "dielectric-dependent hybrid single point in VASP (47 atoms): 1,605 s on 32 vCPUs (AMD EPYC)."]}